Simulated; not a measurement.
{"formula": "Cd2ZnS3", "space_group": "Imm2", "property": "point defect", "of": {"defect": "Li on Zn's site"}, "method": {"name": "r²SCAN supercell at one k-point, searched from several starting structures in PBEsol, corrected for its size, and set against HSE06's band edges", "program": "VASP 6.6.1, with our DFT code for the band edges and the permittivity, and pydefect 0.10.1 for the correction", "known_error": "Twenty-four acceptors' levels were 0.26 eV from measured ones on average, and mostly too deep, and localised holes were up to 0.8 eV too deep; formation energies were 0.5 eV off for Schottky and Frenkel pairs, nearly all in halides, and a like calculation of neutral oxygen vacancies was 0.8 eV off."}, "notes": ["Charges from +3 to −1 were calculated, in a supercell of 48 atoms whose images lie 9.9 Å apart. There, at one mean-value k-point, away from Γ, VASP relaxed 15 defect structures with PBEsol, and then, with r²SCAN, the best at each charge that the defect held. A relaxation stops, often at its first step in the second functional, once it is predicted to gain under 4 meV more in the first or 8 meV in the second, and that gain is counted. One that runs out of steps may have up to 50 meV left. The size correction (after Kumagai and Oba) uses a static permittivity of 8.9 to 9.2 by axis.", "The remaining notes are on the crystal's structure and ground state.", "The gap in r²SCAN is typically 20 to 30% too narrow, by our tests."], "caution": "Some of these results are doubtful; see the notes after them.", "structure": {"cell": {"a": 4.013, "b": 12.119, "c": 5.743}, "sites": [["Cd", "4d", 0, 0.3368, 0], ["Zn", "2a", 0, 0, 0.0013], ["S", "2b", 0, 0.5, 0.7219], ["S", "4d", 0, 0.1578, 0.7689]], "relaxed_in": "r²SCAN", "starting_structure": "a calculated one from the Alexandria database"}, "values": {"host_band_gap_eV": 2.37, "stable_charges": [1, 0, -1], "transition_levels": [{"charges": "+1/0", "above_valence_band_eV": 0.2, "below_conduction_band_eV": 2.16}, {"charges": "0/-1", "above_valence_band_eV": 0.26, "below_conduction_band_eV": 2.11}], "formation_energy_with_fermi_level_at_valence_band_top_eV": {"+1": 1.01, "0": 1.21, "-1": 1.47}, "formation_energy_with_fermi_level_in_mid_gap_eV": 0.28, "growth_for_these_energies": {"favours_the_defect": "most", "chemical_potentials_from_elements_at_0_K_eV": {"Li": -2.27, "Zn": -1.96}, "in_equilibrium_with": ["the phases into which the crystal would decompose, in its place", "elemental S", "solid ZnS from the Materials Project", "solid Li₂S from the Materials Project"]}, "unpaired_electrons": {"+1": 0, "0": 1, "-1": 0}}, "ground_state": {"method": "r²SCAN", "program": "our DFT code", "energy_above_hull_meV_per_atom": 12, "magnetic_order": "none"}, "notes_on_the_results": {"notes": ["Aligned by the mean electrostatic potential, HSE06's valence-band top lies 0.40 eV below r²SCAN's, and its conduction-band bottom 0.20 eV above r²SCAN's, whose gap is 1.76 eV with the supercell's settings. Unless it is said below, a deep level stays put while those edges move, so its depth changes by that edge's shift.", "At the level (0/−1) the hole is localised on a single S (one with 2 Cd, 1 Li and 1 Zn neighbours). Its energy is taken from the orbital that it empties, in the distorted cell with that orbital filled, since r²SCAN would spread it out, and moves with the valence-band top from r²SCAN to HSE06. In our tests holes that spread this far over their neighbours came out 0.2 to 0.3 eV too deep in a cell of the usual size. So this acceptor may really be shallow.", "At a charge of −1, it has 4 S at 2.38 to 2.44 Å, where Zn had 4 S at 2.33 to 2.37 Å. At a charge of +1, it has 4 S at 2.31 to 2.40 Å, where Zn had 4 S at 2.33 to 2.37 Å, and lies 0.5 Å off the site, and 2 S atoms have moved 0.9 Å off their sites, and two S have formed a bond of 2.10 Å. At a charge of 0 the defect has the localised hole. 51% of its orbital is on one S, with 15% in all on two more S nearby. The first S's bond to Zn, of 2.31 Å, lengthens by 0.05 Å, its bond to Li, of 2.43 Å, lengthens by 0.40 Å, and its 2 bonds to Cd, of 2.49 Å, lengthen by 0.06 Å. The S moves 0.26 Å relative to those neighbours.", "These energies put the crystal 12 meV per atom above its competing phases of other formulas, which is within the functional's error, so it is taken as level with them, which narrows the chemical potentials' range or fixes them.", "The following capture's numbers are only for information, and aren't settled, since the carrier is loosely trapped, and in GaN such a one's emission came out 0.8 eV too low. At a charge of 0 the defect can capture an electron from the conduction-band bottom, which frees 2.11 eV. The atoms then move, by 3.1 amu^½ Å in mass-weighted distance, and give 0.45 eV to phonons, so the emission peaks at 1.66 eV. Of that relaxation, 0.14 eV is the correction for the cell's size, mostly for the ions' polarisation beyond it. The motion and its forces are only those within the cell. By the forces that set off that motion, the phonons' mean energy is 25 meV, and so the Huang–Rhys factor is 18. That makes the band 0.25 eV wide at half its height in the cold, and 0.37 eV at 300 K. The two states' parabolas cross 1.5 eV up, which is the classical barrier to capture without light. Any error in HSE06's gap passes into these energies.", "With the Fermi level less than 0.90 eV below the conduction-band bottom its energy is below zero, so it would form until it had pushed the Fermi level back.", "The charge 0 is stable by only 0.03 eV, which is within this method's error, so it may not be stable at all. This Li has no valence electron left to give once the defect's charge is −1, so at +1 the further holes are on the host's atoms. Only the nearest neighbours are listed, so longer bonds may be left out."]}, "run_times": {"this_property": ["Our DFT code, r²SCAN single point (6 atoms, 64 k-points): 4 s on 4 vCPUs (Intel Xeon 6975P-C).", "Our DFT code, HSE06 single point (6 atoms, 72 k-points): 13 s on 16 vCPUs (AMD EPYC).", "Our DFT code, r²SCAN single point with band energies (6 atoms, 135 k-points, bands at 4 k-points): 7 s on 4 vCPUs (Intel Xeon 6975P-C).", "Our DFT code, r²SCAN DFPT Γ-point phonons, permittivity and Born charges with their ground state (6 atoms, 120 k-points, 540-point k-mesh for the density and further k-points of its own for the field's response): 2.2 min on 4 vCPUs (Intel Xeon 6975P-C).", "pydefect, finite-size charge corrections, 21 runs: 1 to 3 s each on 4 vCPUs (AMD EPYC), summing to 43 s.", "Its runs, timed or not, include those on the perfect crystal, and any on an element, but not those behind its hull of competing phases."]}}